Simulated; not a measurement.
{"formula": "BaPdSnBi", "space_group": "Cmcm", "property": "orbital make-up of the electronic states", "method": {"name": "r²SCAN+rVV10, with Löwdin's projections of the states", "program": "our DFT code", "known_error": "In our tests on 61 crystals, our DFT code and VASP agreed within 0.05 eV on a centre and 1 point on a share nine times in ten, but another choice of orbitals often changes a share by 10 to 60% of itself, and typically moves a centre by 0.1 eV, or by 0.3 for an early metal's d and 0.7 for a metal's p."}, "notes": ["Our DFT code projects the states on free atoms' orbitals, made orthogonal by Löwdin's method, and our own script averages over energy, so counts and shares are approximate.", "A shell's centre is the mean energy of the middle 80% of its filled states, over all its element's atoms, and its marks are the means around their 10% and 90% points. Its count includes its share of the bonds, so a formally empty shell has one too.", "Energies are from the Fermi level, and states are counted down to −12 eV, or −17 for Ba 5p, Sn 5s, Sn 5p, Bi 6s and Bi 6p. A shell may have gaps between its marks, so its centre is a mean and needn't be a level. Weight in a distant band can pull a mark far out, and the centre too.", "Densities of states are of both spins, and are converged to about 5%, except beside narrow peaks and in dips. Those at the Fermi level are averaged over about 0.1 eV, so beside a steep edge they take in its tail.", "The rest of the states lies in shells that aren't named, such as most elements' outer s, or in no orbital, as between the atoms. Most metals' empty p shells aren't projected on, so their neighbours' counts and shares take in part of that weight.", "The empty d shell of Ba is projected on for the shares, and not for the counts.", "The d shell of Ba is wide enough to take in part of the neighbours' states, so its weight at the Fermi level can be too high.", "These states are calculated without spin–orbit coupling, which would split Ba 5p, Bi 6p and Sn 5p."], "values": {"filled_shells": {"Ba 5p": {"electrons_per_atom": 6.0, "centre_eV": -13.85, "lower_mark_eV": -14.0, "upper_mark_eV": -13.3}, "Pd 4d": {"electrons_per_atom": 9.4, "centre_eV": -3.37, "lower_mark_eV": -4.4, "upper_mark_eV": -2.0}, "Sn 5s": {"electrons_per_atom": 1.5, "centre_eV": -7.39, "lower_mark_eV": -9.1, "upper_mark_eV": -2.1}, "Sn 5p": {"electrons_per_atom": 2.9, "centre_eV": -2.64, "lower_mark_eV": -6.0, "upper_mark_eV": -0.5}, "Bi 6s": {"electrons_per_atom": 1.8, "centre_eV": -10.99, "lower_mark_eV": -12.5, "upper_mark_eV": -7.3}, "Bi 6p": {"electrons_per_atom": 3.8, "centre_eV": -2.54, "lower_mark_eV": -5.5, "upper_mark_eV": -0.8}}, "states_at_the_fermi_level_per_eV_per_atom": 0.37, "mean_states_per_eV_per_atom_in_ranges_from_the_fermi_level": {"−1.5 to 0 eV": 0.52, "−0.3 to 0 eV": 0.38, "0 to 0.3 eV": 0.44, "0 to 1.5 eV": 0.45}, "shares_at_the_fermi_level_percent": {"Sn 5p": 29, "Bi 6p": 23, "Ba 5d": 22, "Pd 4d": 14, "Sn 5s": 5, "Bi 6s": 1, "the rest": 6}, "states_at_the_fermi_level_per_eV_per_atom_of_its_element": {"Ba 5d": 0.33, "Pd 4d": 0.2, "Sn 5s": 0.078, "Sn 5p": 0.44, "Bi 6s": 0.016, "Bi 6p": 0.34}}, "structure": {"cell": {"a": 4.879, "b": 19.479, "c": 4.88}, "sites": [["Ba", "4c", 0, 0.1069, 0.25], ["Pd", "4c", 0, 0.3099, 0.25], ["Sn", "4c", 0, 0.7489, 0.25], ["Bi", "4c", 0, 0.4503, 0.25]], "relaxed_in": "r²SCAN+rVV10", "starting_structure": "a calculated one from the Open Quantum Materials Database"}, "ground_state": {"method": "r²SCAN+rVV10", "program": "our DFT code", "energy_above_hull_meV_per_atom": 21, "magnetic_order": "none"}, "notes_on_the_results": {"notes": ["Within 1.5 eV of the Fermi level the density of states, per eV and atom and averaged over about 0.1 eV, is highest (0.87) at −1.00 eV. Within 1.5 eV of the Fermi level it is lowest (0.37) at the Fermi level."]}, "run_times": {"this_property": ["Our DFT code, r²SCAN+rVV10 single point with density of states, 2 runs (8 atoms, 448 k-points, 14×14×14 k-mesh for the density of states): 44 to 56 s each on 16 vCPUs (AMD EPYC).", "Of these, the runs added for the analysis of the shells (methods run: r²SCAN+rVV10) used 12 vCPU-minutes.", "Of these, the runs added for the analysis of the Fermi level (methods run: r²SCAN+rVV10) used 15 vCPU-minutes.", "A calculation may also rest on runs that weren't added for it."]}}